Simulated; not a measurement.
{"formula": "TiMnRhAl", "space_group": "I-4m2", "property": "Bader charges", "method": {"name": "r²SCAN, with Bader's analysis of the density", "program": "our DFT code", "known_error": "In our tests on over 100 crystals, our DFT code's and VASP's mean charges of an element differed by 0.01 e in the median, and by about 0.3 e at most, in perchlorates, where our DFT code's match a calculation with all the electrons."}, "notes": ["A Bader charge is not an oxidation state: in a salt it's usually smaller, and in an alloy it also counts how the atoms share the space.", "Our own script averages the atoms' charges, and gives any maximum of the density on a bond between two like atoms of a non-metal or metalloid to those atoms.", "The remaining notes are on the crystal's structure and ground state.", "r²SCAN can choose the wrong magnetic order, or give one to a crystal that really has none."], "caution": "The crystal's structure or ground state is in some doubt; see the notes after the results.", "structure": {"cell": {"a": 4.413, "c": 5.89}, "sites": [["Ti", "2a", 0, 0, 0], ["Mn", "2c", 0, 0.5, 0.25], ["Rh", "2d", 0, 0.5, 0.75], ["Al", "2b", 0, 0, 0.5]], "relaxed_in": "r²SCAN", "starting_structure": "a calculated one from the Open Quantum Materials Database"}, "values": {"mean_charges_e": {"Ti": 1.33, "Mn": -0.14, "Rh": -2.39, "Al": 1.21}, "mean_basin_volumes_Å3": {"Ti": 9.9, "Mn": 14.4, "Rh": 24.0, "Al": 9.0}}, "ground_state": {"method": "r²SCAN", "program": "our DFT code", "energy_above_hull_meV_per_atom": 27, "magnetic_order": "antiferromagnetic"}, "notes_on_the_results": {"notes": ["The remaining notes are on the crystal's structure and ground state.", "The crystal's relaxation began in space group F-43m with 4 atoms in the primitive cell, and didn't keep that symmetry.", "Calculated moments can open a gap as narrow as this crystal's in one that is really a metal, as r²SCAN's do in TaSe₂, though a real gap may also be wider."]}, "run_times": {"this_property": ["Our DFT code, r²SCAN single point with Bader charges (16 atoms, 1,024 k-points, spin-polarised): 57 s on 16 vCPUs (AMD EPYC)."]}}